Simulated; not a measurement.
{"material": "amorphous Hf₇₁Al₂₉ oxynitride with 10% N", "nominal_atomic_percent": {"Al": 10.48, "Hf": 25.66, "N": 6.39, "O": 57.47}, "how_its_cells_were_made": "The learned potential PET-MAD-S 1.6 cooled 6 melts of about 99 atoms (starting temperature 4100 to 4500 K) at 90 to 99 K/ps, with its pressure corrected to DFT's, to 45% of their starting temperature, and then to 300 K in a few ps. VASP, in r²SCAN+rVV10 without spin, then relaxed each glass's atoms and volume at 0 K. Springs kept the hot anions from pairing. So fast a quench leaves more disorder than a real glass has, and the composition may really crystallise or unmix.", "cell": "Number 6 of 6. One cell's values scatter about the glass's.", "atoms_in_the_cell": {"Al": 11, "Hf": 26, "N": 7, "O": 58}, "structure": {"method": "A learned potential's quench, last relaxed in r²SCAN+rVV10 by our DFT code.", "cubic_cell_side_angstrom": 10.533, "positions_angstrom": {"Al": [[7.82, 6.19, 7.3], [5.28, 7.83, 0.24], [3.39, 2.57, 10.03], [9.0, 1.7, 5.02], [7.73, 5.71, 10.46], [3.92, 3.09, 6.87], [8.86, 3.31, 7.27], [10.43, 4.87, 1.55], [10.17, 5.36, 9.23], [0.84, 2.17, 6.94], [0.38, 9.79, 6.81]], "Hf": [[6.0, 1.1, 6.02], [10.33, 8.2, 10.19], [2.78, 4.8, 4.1], [7.63, 9.72, 0.83], [1.28, 0.47, 9.56], [5.06, 0.86, 2.13], [5.37, 8.04, 6.92], [4.89, 5.33, 8.95], [2.3, 9.08, 1.49], [4.93, 8.13, 3.51], [5.93, 4.96, 5.27], [8.32, 0.69, 8.51], [2.91, 0.72, 4.67], [4.54, 10.52, 9.02], [9.93, 9.63, 3.24], [8.41, 8.74, 5.78], [5.54, 4.71, 1.69], [2.47, 5.55, 0.51], [1.74, 7.71, 4.81], [8.21, 2.4, 1.95], [9.46, 5.1, 4.96], [2.5, 7.95, 8.71], [8.06, 6.74, 2.5], [1.41, 2.26, 2.28], [6.26, 2.6, 9.57], [1.65, 5.33, 7.12]], "N": [[0.09, 8.78, 5.3], [6.23, 0.83, 8.13], [1.07, 5.61, 5.14], [6.33, 4.57, 10.11], [0.91, 9.27, 8.5], [1.71, 7.47, 0.31], [4.49, 3.34, 8.62]], "O": [[8.74, 0.04, 4.66], [1.09, 8.46, 2.95], [3.31, 9.22, 4.49], [3.76, 3.84, 0.79], [4.72, 1.46, 0.07], [1.62, 4.62, 2.27], [3.91, 9.32, 7.54], [8.7, 0.46, 2.12], [8.17, 2.81, 8.81], [0.59, 9.97, 0.66], [7.52, 1.19, 0.08], [6.16, 9.76, 2.47], [4.96, 1.06, 4.1], [5.97, 6.67, 2.6], [5.97, 5.84, 7.29], [7.32, 7.94, 7.4], [3.2, 6.72, 3.53], [3.93, 1.35, 6.32], [7.99, 1.79, 6.49], [9.78, 5.68, 3.02], [4.48, 6.17, 0.51], [0.76, 4.63, 10.42], [10.35, 4.35, 7.75], [4.19, 8.43, 1.62], [1.33, 0.66, 6.15], [2.99, 9.64, 10.1], [2.49, 2.71, 3.97], [5.81, 9.52, 10.35], [8.79, 9.57, 9.69], [2.91, 1.28, 8.77], [7.95, 4.54, 6.42], [3.65, 4.77, 6.01], [8.46, 5.77, 8.85], [6.24, 9.54, 5.72], [0.5, 6.75, 8.57], [7.68, 4.78, 1.6], [0.62, 0.81, 3.38], [5.28, 7.02, 5.2], [9.5, 6.13, 0.45], [2.81, 5.66, 8.96], [10.47, 1.5, 8.35], [9.17, 10.03, 7.15], [10.12, 2.86, 5.82], [4.8, 4.48, 3.6], [8.27, 8.23, 3.82], [5.63, 3.13, 6.04], [7.55, 5.55, 4.2], [6.14, 2.62, 1.91], [7.06, 7.33, 0.46], [1.87, 2.03, 0.37], [4.76, 7.51, 8.99], [9.18, 8.46, 1.53], [3.04, 0.57, 2.36], [9.04, 6.73, 6.08], [2.52, 7.26, 6.76], [2.11, 3.3, 7.12], [10.09, 3.11, 1.72], [8.35, 2.8, 3.86]]}}, "density": {"method": "The volume that VASP's r²SCAN+rVV10 gave after the learned potential's quench.", "known_error": "It was 4% from the measured density (root mean square) in 45 oxide glasses and dense films.", "g_per_cm3": 8.47}, "thermal_conductivity": {"method": "Calculated by the harmonic theory of Allen and Feldman, in r²SCAN+rVV10 without spin, by our plane-wave PAW DFT code. That relaxed the cell's atoms again at its volume, to 0.003 eV/Å, and found its force constants by perturbation theory, at 500 eV and Γ. They were interpolated to 4×4×4 wavevectors, with the long-ranged forces of the Born charges. A mode's diffusivity sums its couplings to the others by the heat flux, and we gave that sum's delta function a Gaussian's standard deviation of 1.2 meV, which is four spacings of the lower half of the modes. The modes have Bose–Einstein statistics, and the structure is frozen at every temperature. Anharmonicity, the long free paths of sound waves, any electrons' heat and a film's interfaces are left out.", "known_error": "It usually reads low, and it failed its check on films. For about 55 bulk oxide glasses at room temperature, it gave a median 0.8 of the measured value, and 0.65 to 1.1 for eight in ten. About a quarter of those were measured as diffusivities, which we multiplied by our own heat capacities. For 19 oxide and nitride films the median was 0.8 too, but that range was 0.5 to 1.6, and it predicted the changes between one laboratory's films no better than assuming none. In–Zn and In–Ga–Zn oxides read 0.45 to 0.75, and no oxide of Hf or Zr could be checked. Other temperatures are nearly unchecked, and the cold values can be much lower still, as Si₃N₄'s was at 100 K.", "at_300_k_w_per_m_k": 0.89, "along_x_y_and_z_at_300_k_w_per_m_k": [0.91, 0.909, 0.851], "by_temperature_w_per_m_k": {"100 K": 0.387, "150 K": 0.563, "200 K": 0.705, "250 K": 0.812, "300 K": 0.89, "400 K": 0.99, "500 K": 1.05, "600 K": 1.08}}, "dielectric_response": {"method": "Perturbation theory in r²SCAN+rVV10 by our DFT code, on a shifted 2×2×2 mesh, with the ions' part from the harmonic modes at Γ. One soft mode can dominate that part in a cell.", "known_error": "These weren't themselves checked against measurements. In 356 oxide cells both constants were a median 2% above those of a method in VASP, whose static constant erred by about 25% against measured oxides. That one was 1.6 to 1.8 times too high for five of nine films with much La or Zr, and only 0.4 to 0.6 of the four highest measured constants, those of Nb₂O₅, SrTa₂O₆, LaLuO₃ and a bismuth borate.", "electronic_dielectric_constant": 4.46, "static_dielectric_constant": 20.6, "mean_born_charges_e": {"Al": 3.01, "Hf": 4.93, "N": -3.01, "O": -2.42}}, "run_times": ["r²SCAN+rVV10 relaxation, perturbation theory with a field and Allen–Feldman sums in our DFT code (102 atoms): 833 s on 16 vCPUs (AMD EPYC)."]}